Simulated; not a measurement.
{"material": "amorphous SiO₂/largely crystalline HfO₂ with an oxide layer of Ga, at 3.6×10¹⁴ cations/cm²", "family": "thinner and thicker dipole layers between amorphous silica and largely crystalline hafnia", "design": {"dopant": "Ga", "codopant": null, "share": 50, "cations": 4}, "added_cations_1e14_per_cm2": {"Ga": 3.63}, "method": "Learned potentials made this structure. NEP89 quenched the two films, and PET-MAD relaxed them, and then, with every mass set to 25 u, melted the middle of the stack at 5000 K, held it at 3200 K for 4.5 ps, cooled it to 1400 K in 9 ps and then to 100 K, and relaxed it. r²SCAN at 500 eV (PAW, Γ point, dipole correction) then relaxed it for up to 12 steps, towards 0.12 eV/Å. Atoms tagged 0 stayed where the potentials put them, and those tagged 2 moved as one body. The undoped stacks' and crystalline oxides' values were calculated beforehand in the DFT code, with the same PAW files. A threshold shift is the vacuum step of a blank, which is the same stack with a layer of HfO₂, less this stack's. The blank's layer has as many cations as this one. What HSE06 adds to the blank is taken from a blank with eight. No cell was tested for whether bonds still join the silica to the hafnia.", "check_against_measurements": "At this dose the method failed its check. With La, Al and Y, mean shifts from the blank were 0.165 V off, where predicting no shift gives 0.166, though the three came out in the measured order. From the stack with no layer, which wasn't the check's zero, they were 0.05 V off. The measured values were interpolated or scaled from other doses, and the other elements and quantities are unchecked at this one. No measured shift was compared for Ga.", "limits": "There is no silicon channel, gate metal or fixed charge, and the layer was put at the interface by hand. The potentials have no explicit long-range electrostatics. PET-MAD's energies favour large dipoles more than r²SCAN's do, so it probably exaggerates differences between layers. The slab's free faces can set its gap. The melt's height is fixed by an assumed volume for each oxide, which the added thickness mostly repeats.", "note": "This is one small glass. Its step scatters from glass to glass by 0.6 to 1.2 V, depending on the layer, so only the mean of many is a prediction. A state's shares are as the DFT code divides it among the atoms, and another division would give other shares.", "zero_of_the_shifts": "The blank only adds HfO₂ to HfO₂, which should shift nothing, yet its vacuum step lies 0.21 ± 0.05 V from that of the stack with no layer, for an unknown cause. So the zero of these shifts is unsure by about that much, and those from the blank were mostly more negative than the measured ones.", "threshold_shift_of_all_cells_V": {"mean": 0.1, "standard_error": 0.074, "cells": 126, "mean_from_the_stack_with_no_layer": 0.311}, "r2SCAN": {"vacuum_step_hafnia_less_silica_eV": -1.77, "slab_gap_eV": 3.868, "highest_filled_state_shares": {"O": 0.95, "Si": 0.03, "Hf": 0.01, "Ga": 0.02}, "lowest_empty_state_shares": {"O": 0.41, "Si": 0.0, "Hf": 0.57, "Ga": 0.01}, "threshold_shift_V": 0.038, "largest_force_left_eV_per_angstrom": 0.056, "dopants": {"Ga": {"effective_coordination_number": 3.89, "oxygen_bond_angstrom": 1.857, "share_of_its_oxygens_on_Si": 0.62, "share_of_its_oxygens_on_Hf": 0.56}}, "Si_O_Si_bridges": 41, "oxygens_on_one_Si": 14, "O_O_bonds": 0}, "structure_from_the_learned_potentials": {"cell_angstrom": [10.5, 10.5, 28.0], "elements": "O O O O Si O O Si Si Si O O Si O O O O Si Si O O O O O Si Si O Si O O O O O Si Si Si O Si Si Si Si O O O O O O Si O O O O O O O O O O Si Si Si O O Si O O Si O O O Si O O O O O Hf O O Hf O O O O Hf O O O O O O O Hf O Hf O Hf O O Hf O O Hf Hf Hf Hf O Hf Hf O O Hf O O Hf O O O O O O Hf Hf O Hf O O O O O Hf Hf Hf O O Hf O Hf O O Hf O O O O O O Ga O O Ga Ga Ga O", "tags": "1011010000011000100100010110010101111111100011011001010111101110100100012111122221221221111122111222111211122112121221212111211212122222122112221111111111", "positions_angstrom": [[2.774, 7.778, 9.365], [8.428, 9.501, 7.624], [1.129, 2.569, 9.916], [2.682, 6.343, 16.582], [6.46, 1.243, 6.148], [8.515, 5.732, 10.678], [7.334, 5.438, 5.865], [0.918, 10.482, 6.662], [5.293, 10.36, 8.393], [8.407, 6.592, 6.323], [3.147, 2.494, 6.231], [10.302, 4.074, 11.766], [7.722, 7.109, 11.002], [2.041, 4.934, 6.201], [6.105, 4.55, 8.115], [6.341, 0.931, 7.74], [5.062, 0.003, 10.009], [0.314, 2.493, 8.475], [7.405, 8.448, 8.32], [0.84, 8.75, 11.952], [0.814, 1.424, 7.385], [8.409, 8.034, 5.493], [5.873, 8.886, 7.931], [4.466, 5.534, 9.993], [0.693, 5.272, 7.069], [4.924, 0.246, 11.637], [5.59, 1.656, 12.166], [3.574, 0.929, 6.276], [9.287, 2.164, 8.868], [5.476, 3.068, 10.155], [3.861, 0.274, 7.752], [5.704, 9.617, 12.441], [2.281, 0.068, 5.764], [10.094, 8.782, 10.957], [2.242, 5.65, 15.098], [0.522, 2.658, 11.458], [7.104, 7.826, 14.346], [1.261, 7.847, 8.705], [8.996, 1.159, 10.191], [8.81, 4.722, 11.953], [0.288, 9.697, 14.98], [7.872, 6.982, 7.816], [10.147, 10.115, 5.714], [5.003, 0.852, 5.478], [6.472, 6.76, 11.89], [10.474, 7.869, 9.688], [0.218, 3.897, 7.734], [6.583, 2.5, 11.213], [3.358, 0.257, 12.139], [9.927, 5.966, 6.298], [1.153, 6.205, 8.297], [3.787, 7.484, 11.836], [7.592, 0.254, 5.488], [1.143, 4.411, 15.278], [3.555, 4.084, 8.242], [7.43, 1.352, 10.435], [9.91, 8.287, 14.808], [7.583, 3.592, 11.878], [2.376, 0.835, 13.284], [6.264, 4.364, 6.483], [3.332, 6.603, 10.47], [9.481, 10.107, 10.228], [1.981, 5.974, 11.117], [4.898, 4.13, 9.155], [9.777, 1.644, 11.518], [6.743, 2.852, 6.033], [3.355, 4.049, 6.616], [1.562, 2.119, 12.61], [0.94, 9.397, 7.866], [4.732, 4.597, 5.928], [8.635, 9.6, 6.015], [7.416, 8.244, 9.901], [4.557, 9.595, 20.707], [0.57, 7.95, 18.626], [2.846, 2.604, 16.857], [0.635, 0.718, 18.414], [5.473, 7.878, 13.241], [7.326, 0.848, 22.466], [2.028, 9.593, 20.5], [0.786, 2.595, 22.089], [7.325, 7.851, 22.478], [0.595, 4.397, 18.696], [7.325, 4.344, 22.472], [4.882, 4.349, 22.515], [9.526, 1.036, 17.049], [4.882, 7.843, 22.517], [4.561, 2.597, 20.701], [8.248, 2.66, 16.833], [5.298, 5.904, 17.062], [5.961, 8.088, 17.993], [8.444, 4.356, 18.815], [1.767, 6.81, 14.122], [6.03, 2.596, 22.095], [9.804, 9.594, 20.709], [6.968, 2.605, 18.368], [0.213, 2.675, 16.949], [4.182, 1.061, 17.073], [4.883, 0.848, 22.517], [7.276, 6.104, 20.517], [6.029, 9.595, 22.098], [8.384, 7.792, 18.863], [0.224, 6.134, 16.943], [7.189, 9.595, 18.453], [0.78, 6.096, 22.091], [1.606, 2.612, 18.434], [1.868, 9.546, 18.319], [5.906, 0.625, 18.061], [3.442, 7.845, 20.986], [6.025, 6.096, 22.098], [3.124, 4.42, 18.771], [8.283, 6.122, 16.848], [8.689, 7.847, 21.0], [1.497, 10.141, 13.985], [7.275, 9.597, 20.513], [9.658, 4.41, 17.187], [4.559, 6.097, 20.698], [10.138, 4.349, 22.52], [5.984, 4.338, 18.875], [2.079, 7.849, 22.464], [3.179, 0.944, 18.814], [9.805, 6.099, 20.705], [1.68, 6.163, 18.409], [4.294, 7.682, 16.809], [3.164, 1.528, 14.555], [3.445, 4.347, 20.983], [9.88, 0.514, 15.162], [8.35, 0.935, 18.872], [2.032, 2.598, 20.5], [3.139, 7.776, 18.762], [2.079, 4.342, 22.458], [9.629, 7.82, 17.118], [3.447, 0.846, 20.984], [8.693, 4.348, 20.998], [10.138, 0.847, 22.518], [9.808, 2.599, 20.706], [0.784, 9.593, 22.09], [0.769, 9.29, 16.524], [8.696, 0.847, 20.995], [2.078, 0.843, 22.454], [3.46, 9.668, 16.936], [6.952, 6.126, 18.343], [2.029, 6.102, 20.505], [10.136, 7.844, 22.522], [7.281, 2.601, 20.511], [5.374, 2.77, 16.974], [4.384, 7.912, 14.914], [8.876, 8.03, 11.871], [8.697, 7.334, 13.754], [3.537, 4.695, 14.751], [8.866, 5.566, 13.331], [1.898, 7.3, 12.407], [4.57, 4.316, 17.608], [2.537, 3.168, 15.061], [8.538, 9.616, 17.012]]}, "structure_after_r2SCAN": {"cell_angstrom": [10.5, 10.5, 28.0], "elements": "O O O O Si O O Si Si Si O O Si O O O O Si Si O O O O O Si Si O Si O O O O O Si Si Si O Si Si Si Si O O O O O O Si O O O O O O O O O O Si Si Si O O Si O O Si O O O Si O O O O O Hf O O Hf O O O O Hf O O O O O O O Hf O Hf O Hf O O Hf O O Hf Hf Hf Hf O Hf Hf O O Hf O O Hf O O O O O O Hf Hf O Hf O O O O O Hf Hf Hf O O Hf O Hf O O Hf O O O O O O Ga O O Ga Ga Ga O", "tags": "1011010000011000100100010110010101111111100011011001010111101110100100012111122221221221111122111222111211122112121221212111211212122222122112221111111111", "positions_angstrom": [[2.784, 7.807, 9.275], [8.428, 9.501, 7.624], [1.151, 2.62, 9.894], [2.58, 6.602, 16.321], [6.46, 1.243, 6.148], [8.536, 5.74, 10.649], [7.334, 5.438, 5.865], [0.918, 10.482, 6.662], [5.293, 10.36, 8.393], [8.407, 6.592, 6.323], [3.147, 2.494, 6.231], [10.288, 4.109, 11.763], [7.734, 7.109, 10.969], [2.041, 4.934, 6.201], [6.105, 4.55, 8.115], [6.341, 0.931, 7.74], [5.088, 0.066, 9.995], [0.314, 2.493, 8.475], [7.405, 8.448, 8.32], [0.852, 8.982, 11.781], [0.814, 1.424, 7.385], [8.409, 8.034, 5.493], [5.873, 8.886, 7.931], [4.458, 5.553, 9.968], [0.693, 5.272, 7.069], [4.979, 0.314, 11.609], [5.612, 1.715, 12.201], [3.574, 0.929, 6.276], [9.287, 2.164, 8.868], [5.482, 3.11, 10.19], [3.861, 0.274, 7.752], [5.784, 9.672, 12.365], [2.281, 0.068, 5.764], [10.062, 8.844, 10.863], [2.131, 5.939, 14.832], [0.538, 2.729, 11.421], [7.045, 7.922, 14.276], [1.253, 7.855, 8.67], [8.993, 1.194, 10.19], [8.813, 4.776, 11.959], [0.196, 9.975, 14.738], [7.872, 6.982, 7.816], [10.147, 10.115, 5.714], [5.003, 0.852, 5.478], [6.494, 6.747, 11.866], [10.452, 7.878, 9.641], [0.218, 3.897, 7.734], [6.597, 2.569, 11.25], [3.411, 0.357, 12.094], [9.927, 5.966, 6.298], [1.153, 6.205, 8.297], [3.812, 7.607, 11.699], [7.592, 0.254, 5.488], [1.044, 4.7, 14.956], [3.555, 4.084, 8.242], [7.448, 1.429, 10.484], [9.777, 8.604, 14.578], [7.589, 3.653, 11.925], [2.444, 0.994, 13.205], [6.264, 4.364, 6.483], [3.336, 6.648, 10.394], [9.385, 10.13, 10.153], [1.974, 6.092, 11.08], [4.898, 4.13, 9.155], [9.864, 1.632, 11.486], [6.743, 2.852, 6.033], [3.355, 4.049, 6.616], [1.644, 2.312, 12.572], [0.94, 9.397, 7.866], [4.732, 4.597, 5.928], [8.635, 9.6, 6.015], [7.392, 8.248, 9.894], [4.351, 10.001, 20.38], [0.397, 8.311, 18.365], [2.646, 2.998, 16.54], [0.438, 1.083, 18.057], [5.45, 7.943, 13.132], [7.12, 1.254, 22.14], [1.822, 9.999, 20.174], [0.58, 3.001, 21.762], [7.119, 8.257, 22.151], [0.41, 4.777, 18.365], [7.119, 4.75, 22.146], [4.676, 4.755, 22.188], [9.341, 1.428, 16.703], [4.676, 8.249, 22.191], [4.355, 3.003, 20.375], [8.052, 3.044, 16.489], [5.163, 6.285, 16.749], [5.793, 8.476, 17.687], [8.262, 4.743, 18.483], [1.634, 7.156, 13.943], [5.825, 3.002, 21.769], [9.598, 10.0, 20.383], [6.777, 2.998, 18.027], [0.02, 3.057, 16.633], [3.996, 1.449, 16.684], [4.678, 1.253, 22.191], [7.071, 6.51, 20.191], [5.823, 10.001, 21.772], [8.197, 8.192, 18.554], [0.082, 6.512, 16.598], [7.013, 9.999, 18.117], [0.574, 6.502, 21.765], [1.416, 2.976, 18.105], [1.714, 9.933, 18.017], [5.745, 1.005, 17.653], [3.237, 8.251, 20.66], [5.819, 6.502, 21.772], [2.948, 4.805, 18.473], [8.14, 6.506, 16.548], [8.484, 8.253, 20.673], [1.504, 10.347, 13.852], [7.069, 10.003, 20.187], [9.487, 4.796, 16.856], [4.354, 6.503, 20.372], [9.932, 4.755, 22.193], [5.811, 4.733, 18.574], [1.873, 8.254, 22.138], [2.983, 1.343, 18.475], [9.6, 6.505, 20.379], [1.492, 6.529, 18.097], [4.116, 8.053, 16.558], [3.22, 1.749, 14.46], [3.24, 4.752, 20.657], [9.843, 0.833, 14.864], [8.162, 1.339, 18.542], [1.826, 3.004, 20.174], [2.959, 8.153, 18.453], [1.873, 4.748, 22.131], [9.482, 8.196, 16.856], [3.242, 1.252, 20.657], [8.488, 4.753, 20.672], [9.933, 1.253, 22.191], [9.602, 3.005, 20.379], [0.578, 9.999, 21.764], [0.647, 9.576, 16.275], [8.49, 1.252, 20.669], [1.873, 1.249, 22.128], [3.305, 10.037, 16.651], [6.79, 6.51, 18.023], [1.824, 6.508, 20.178], [9.931, 8.25, 22.195], [7.075, 3.007, 20.185], [5.167, 3.176, 16.685], [4.231, 8.237, 14.663], [8.899, 8.047, 11.806], [8.637, 7.435, 13.677], [3.43, 5.011, 14.409], [8.867, 5.653, 13.321], [1.913, 7.548, 12.233], [4.389, 4.725, 17.316], [2.444, 3.466, 14.708], [8.394, 9.999, 16.702]]}, "run_times": ["melt and quench of 2 cells with the learned potential PET-MAD, 64 runs (154 atoms): 1,950 to 4,652 s each on 4 vCPUs (AMD EPYC, Intel Xeon).", "r²SCAN relaxation, 128 runs (154 atoms): 86 to 663 s each on 16 vCPUs (AMD EPYC, Intel Xeon).", "HSE06 single point, 4 runs (154 atoms): 330 to 685 s each on 16 vCPUs (AMD EPYC, Intel Xeon)."]}